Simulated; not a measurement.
{"material": "amorphous SiO₂/largely crystalline HfO₂ with an oxide layer of 50% P and 50% V, at 10.9×10¹⁴ cations/cm²", "family": "thinner and thicker dipole layers between amorphous silica and largely crystalline hafnia", "design": {"dopant": "P", "codopant": "V", "share": 50, "cations": 12}, "added_cations_1e14_per_cm2": {"P": 5.44, "V": 5.44}, "method": "Learned potentials made this structure. NEP89 quenched the two films, and PET-MAD relaxed them, and then, with every mass set to 25 u, melted the middle of the stack at 5000 K, held it at 3200 K for 4.5 ps, cooled it to 1400 K in 9 ps and then to 100 K, and relaxed it. r²SCAN at 500 eV (PAW, Γ point, dipole correction) then relaxed it for up to 12 steps, towards 0.12 eV/Å. Atoms tagged 0 stayed where the potentials put them, and those tagged 2 moved as one body. The undoped stacks' and crystalline oxides' values were calculated beforehand in the DFT code, with the same PAW files. A threshold shift is the vacuum step of a blank, which is the same stack with a layer of HfO₂, less this stack's. In trials with P alone, at eight cations a cell, no chain of bonds joined the silica to the hafnia in 3 of 16 cells. The shift of such a cell is that of two separate faces with the oxide between them, and not of a bonded gate stack. The blank's layer has as many cations as this one. What HSE06 adds to the blank is taken from a blank with eight. No cell was tested for whether bonds still join the silica to the hafnia.", "check_against_measurements": "At this dose the method failed its check. With La, Al and Y, mean shifts from the blank were 0.37 V off, where predicting no shift gives 0.29, though the three came out in the measured order. From the stack with no layer, which wasn't the check's zero, they were 0.20 V off. The measured values were interpolated or scaled from other doses, and the other elements and quantities are unchecked at this one. No measured shift was compared for P. No measured shift was compared for V.", "limits": "There is no silicon channel, gate metal or fixed charge, and the layer was put at the interface by hand. The potentials have no explicit long-range electrostatics. PET-MAD's energies favour large dipoles more than r²SCAN's do, so it probably exaggerates differences between layers. The slab's free faces can set its gap. The melt's height is fixed by an assumed volume for each oxide, which the added thickness mostly repeats.", "note": "This is one small glass. Its step scatters from glass to glass by 0.6 to 1.2 V, depending on the layer, so only the mean of many is a prediction. A state's shares are as the DFT code divides it among the atoms, and another division would give other shares.", "zero_of_the_shifts": "The blank only adds HfO₂ to HfO₂, which should shift nothing, yet its vacuum step lies 0.41 ± 0.05 V from that of the stack with no layer, for an unknown cause. So the zero of these shifts is unsure by about that much, and those from the blank were mostly more negative than the measured ones.", "r2SCAN": {"vacuum_step_hafnia_less_silica_eV": 0.567, "slab_gap_eV": 0.683, "highest_filled_state_shares": {"O": 0.95, "Si": 0.0, "Hf": 0.05, "V": 0.0, "P": 0.0}, "lowest_empty_state_shares": {"O": 0.25, "Si": 0.0, "Hf": 0.0, "V": 0.73, "P": 0.02}, "threshold_shift_V": -2.344, "largest_force_left_eV_per_angstrom": 0.104, "dopants": {"P": {"effective_coordination_number": 3.87, "oxygen_bond_angstrom": 1.536, "share_of_its_oxygens_on_Si": 0.05, "share_of_its_oxygens_on_Hf": 0.38}, "V": {"effective_coordination_number": 3.48, "oxygen_bond_angstrom": 1.696, "share_of_its_oxygens_on_Si": 0.14, "share_of_its_oxygens_on_Hf": 0.14}}, "Si_O_Si_bridges": 46, "oxygens_on_one_Si": 4, "O_O_bonds": 0}, "structure_from_the_learned_potentials": {"cell_angstrom": [10.5, 10.5, 32.0], "elements": "O O O Si O O Si Si O O O O O O Si O O Si Si O O O Si O O Si Si Si Si O O O Si Si O O O O O O O O O Si O Si O O O O O O Si Si Si O Si O Si O Si O O Si O Si Si O O O O O O O Hf O O O Hf O O O Hf O O O O Hf Hf Hf O Hf Hf Hf O Hf Hf O Hf O Hf Hf O O O Hf Hf O O O O O Hf O O O Hf O O O Hf Hf O Hf O Hf Hf O O O O O O O O O Hf O O O O O O O O O O V O O P O O O V O P O O O V O V O O V O P P O O O P O O O O O O O O O P O V O", "tags": "001010111011001110000110000011110101011110001100110011000111111100001100212122211211121222112121112111212212211112122212222121111112221122221212111111111111111111111111111111111111111111", "positions_angstrom": [[1.993, 1.491, 8.865], [4.124, 2.274, 7.468], [1.887, 9.641, 12.159], [9.264, 4.665, 5.944], [8.799, 9.232, 10.304], [5.684, 2.677, 5.437], [4.474, 9.858, 9.517], [3.648, 3.826, 11.25], [8.003, 1.163, 10.057], [8.797, 4.752, 7.499], [7.205, 8.252, 12.166], [0.994, 5.758, 9.681], [2.145, 7.383, 7.928], [10.11, 0.345, 8.621], [6.299, 5.184, 10.588], [9.644, 8.452, 12.837], [3.498, 3.565, 9.678], [0.971, 0.713, 7.858], [4.201, 2.12, 5.863], [4.209, 0.537, 5.5], [8.827, 8.846, 5.954], [3.765, 2.468, 12.098], [8.661, 10.445, 9.207], [0.707, 1.694, 6.575], [6.186, 9.282, 5.933], [2.077, 8.446, 6.696], [9.853, 7.606, 6.264], [4.667, 9.713, 6.321], [4.722, 1.221, 11.754], [4.703, 7.554, 12.318], [7.633, 5.072, 11.504], [6.539, 4.462, 9.158], [0.854, 7.152, 8.893], [8.948, 4.146, 11.283], [7.365, 2.613, 7.568], [5.026, 4.649, 11.425], [4.688, 10.034, 7.91], [3.275, 8.883, 10.073], [1.837, 7.041, 11.795], [0.78, 8.382, 9.96], [4.312, 0.02, 12.764], [10.065, 7.369, 7.89], [2.804, 2.816, 5.29], [7.881, 3.848, 8.485], [4.391, 0.825, 10.207], [7.832, 1.476, 11.646], [1.689, 9.894, 7.3], [1.978, 3.761, 7.566], [10.26, 4.984, 11.783], [6.045, 6.731, 10.256], [3.549, 8.567, 6.02], [7.71, 10.076, 7.957], [2.886, 10.035, 13.387], [1.194, 5.602, 11.292], [2.926, 2.761, 8.435], [8.186, 3.61, 5.271], [1.425, 3.113, 6.181], [5.767, 9.23, 10.278], [8.494, 9.176, 11.888], [8.359, 0.178, 12.456], [5.902, 7.964, 11.268], [8.714, 2.757, 12.105], [6.257, 1.677, 11.947], [1.991, 8.503, 11.022], [9.304, 6.249, 5.527], [7.235, 2.443, 5.945], [7.643, 9.903, 6.346], [7.726, 0.898, 5.655], [8.953, 3.689, 9.72], [2.323, 4.564, 11.774], [0.268, 4.088, 5.611], [0.856, 7.983, 5.712], [8.363, 4.851, 26.676], [9.486, 8.364, 23.046], [1.819, 3.098, 26.3], [1.475, 2.969, 20.98], [8.361, 1.352, 26.672], [0.348, 10.099, 24.915], [9.734, 8.348, 25.202], [1.434, 10.085, 21.022], [0.642, 6.388, 17.109], [0.346, 3.1, 24.913], [5.547, 8.604, 21.204], [7.028, 8.218, 22.637], [9.512, 4.778, 23.025], [3.071, 10.106, 24.717], [1.689, 8.212, 22.682], [1.82, 10.099, 26.303], [1.82, 6.598, 26.296], [7.071, 6.599, 26.304], [4.711, 7.952, 19.359], [2.778, 3.141, 22.557], [4.486, 8.351, 25.199], [2.795, 10.073, 22.577], [3.114, 8.351, 26.669], [8.034, 10.121, 22.622], [8.281, 6.522, 22.558], [6.963, 4.839, 22.793], [7.067, 3.098, 26.301], [9.428, 10.146, 21.196], [8.143, 3.082, 22.634], [0.223, 4.61, 20.974], [0.671, 1.35, 26.729], [6.835, 3.002, 20.861], [3.114, 4.848, 26.667], [9.734, 1.349, 25.201], [0.276, 1.303, 21.356], [5.923, 8.353, 26.729], [5.596, 3.098, 24.911], [4.173, 1.344, 23.074], [9.462, 1.345, 23.085], [9.913, 6.559, 21.257], [5.399, 1.348, 21.429], [3.072, 6.601, 24.713], [4.224, 8.517, 23.052], [5.598, 6.601, 24.914], [4.481, 1.348, 25.201], [0.673, 4.852, 26.726], [6.683, 10.302, 21.114], [8.322, 10.1, 24.718], [7.069, 10.099, 26.301], [9.732, 4.85, 25.202], [8.364, 8.349, 26.674], [5.473, 4.764, 21.37], [0.673, 8.346, 26.727], [3.072, 6.668, 22.596], [0.145, 8.506, 21.302], [9.494, 2.988, 21.146], [0.322, 1.202, 19.135], [8.134, 1.63, 18.69], [9.782, 8.314, 19.219], [8.32, 6.599, 24.718], [0.348, 6.599, 24.907], [5.922, 4.849, 26.726], [4.268, 3.11, 21.194], [4.187, 10.188, 21.098], [4.485, 4.849, 25.197], [5.92, 1.349, 26.727], [3.067, 3.095, 24.714], [3.113, 1.351, 26.677], [4.183, 4.781, 23.082], [8.318, 3.103, 24.717], [1.771, 5.059, 22.328], [5.6, 10.1, 24.908], [5.534, 1.635, 19.149], [1.449, 4.972, 19.088], [8.093, 6.625, 18.248], [8.068, 10.06, 16.33], [2.54, 4.825, 16.753], [3.923, 1.482, 16.378], [8.003, 5.292, 19.123], [7.049, 4.326, 18.394], [1.004, 5.114, 14.757], [2.197, 0.656, 14.297], [10.134, 5.918, 15.617], [6.897, 1.454, 22.896], [1.788, 5.719, 17.861], [8.854, 6.568, 14.384], [3.399, 5.696, 14.517], [0.05, 7.992, 15.215], [2.463, 1.53, 15.837], [9.486, 0.498, 16.546], [4.195, 7.3, 13.995], [8.238, 9.008, 14.814], [2.874, 6.824, 18.103], [6.904, 2.557, 19.09], [3.17, 8.691, 14.279], [9.34, 8.048, 14.322], [2.442, 4.692, 15.174], [4.384, 5.413, 19.558], [5.458, 7.464, 14.896], [1.072, 2.5, 16.745], [3.749, 6.794, 19.48], [1.675, 1.341, 22.859], [4.969, 6.662, 21.682], [1.722, 0.183, 16.936], [2.742, 3.278, 14.826], [9.234, 4.793, 16.212], [2.655, 7.066, 20.535], [7.36, 5.639, 20.482], [6.832, 0.491, 16.106], [7.831, 8.977, 17.727], [8.324, 8.092, 18.909], [7.388, 8.164, 20.059], [0.401, 1.11, 17.506], [9.396, 4.766, 19.261]]}, "structure_after_r2SCAN": {"cell_angstrom": [10.5, 10.5, 32.0], "elements": "O O O Si O O Si Si O O O O O O Si O O Si Si O O O Si O O Si Si Si Si O O O Si Si O O O O O O O O O Si O Si O O O O O O Si Si Si O Si O Si O Si O O Si O Si Si O O O O O O O Hf O O O Hf O O O Hf O O O O Hf Hf Hf O Hf Hf Hf O Hf Hf O Hf O Hf Hf O O O Hf Hf O O O O O Hf O O O Hf O O O Hf Hf O Hf O Hf Hf O O O O O O O O O Hf O O O O O O O O O O V O O P O O O V O P O O O V O V O O V O P P O O O P O O O O O O O O O P O V O", "tags": "001010111011001110000110000011110101011110001100110011000111111100001100212122211211121222112121112111212212211112122212222121111112221122221212111111111111111111111111111111111111111111", "positions_angstrom": [[1.993, 1.491, 8.865], [4.124, 2.274, 7.468], [2.011, 9.583, 12.224], [9.264, 4.665, 5.944], [8.82, 9.208, 10.259], [5.684, 2.677, 5.437], [4.511, 9.873, 9.52], [3.663, 3.842, 11.236], [8.036, 1.167, 10.041], [8.797, 4.752, 7.499], [7.272, 8.273, 12.163], [0.981, 5.754, 9.67], [2.145, 7.383, 7.928], [10.11, 0.345, 8.621], [6.318, 5.198, 10.583], [9.786, 8.407, 12.682], [3.516, 3.562, 9.664], [0.971, 0.713, 7.858], [4.201, 2.12, 5.863], [4.209, 0.537, 5.5], [8.827, 8.846, 5.954], [3.854, 2.498, 12.083], [8.666, 10.437, 9.199], [0.707, 1.694, 6.575], [6.186, 9.282, 5.933], [2.077, 8.446, 6.696], [9.853, 7.606, 6.264], [4.667, 9.713, 6.321], [4.802, 1.248, 11.736], [4.766, 7.603, 12.249], [7.617, 5.009, 11.528], [6.541, 4.456, 9.158], [0.854, 7.152, 8.893], [8.966, 4.142, 11.287], [7.365, 2.613, 7.568], [4.993, 4.744, 11.377], [4.688, 10.034, 7.91], [3.311, 8.903, 10.063], [1.899, 7.007, 11.768], [0.831, 8.378, 9.974], [4.425, 0.03, 12.723], [10.065, 7.369, 7.89], [2.804, 2.816, 5.29], [7.881, 3.848, 8.485], [4.453, 0.848, 10.19], [7.905, 1.469, 11.636], [1.689, 9.894, 7.3], [1.978, 3.761, 7.566], [10.252, 5.02, 11.776], [6.183, 6.754, 10.232], [3.549, 8.567, 6.02], [7.71, 10.076, 7.957], [3.031, 10.039, 13.418], [1.204, 5.595, 11.282], [2.926, 2.761, 8.435], [8.186, 3.61, 5.271], [1.425, 3.113, 6.181], [5.823, 9.244, 10.244], [8.578, 9.158, 11.855], [8.453, 0.166, 12.412], [5.992, 7.987, 11.236], [8.803, 2.739, 12.09], [6.338, 1.704, 11.927], [2.054, 8.488, 11.04], [9.304, 6.249, 5.527], [7.235, 2.443, 5.945], [7.643, 9.903, 6.346], [7.726, 0.898, 5.655], [8.956, 3.701, 9.716], [2.297, 4.512, 11.738], [0.268, 4.088, 5.611], [0.856, 7.983, 5.712], [8.647, 5.142, 26.628], [9.759, 8.667, 23.001], [2.103, 3.39, 26.252], [1.728, 3.255, 20.98], [8.645, 1.643, 26.623], [0.631, 10.391, 24.866], [10.018, 8.64, 25.153], [1.696, 10.381, 20.988], [0.835, 6.492, 17.034], [0.629, 3.392, 24.864], [5.786, 8.896, 21.088], [7.323, 8.457, 22.455], [9.804, 5.044, 22.95], [3.354, 10.397, 24.668], [1.96, 8.5, 22.625], [2.104, 10.39, 26.254], [2.104, 6.889, 26.248], [7.354, 6.89, 26.256], [4.835, 8.249, 19.269], [3.066, 3.427, 22.525], [4.77, 8.642, 25.15], [3.077, 10.363, 22.536], [3.398, 8.642, 26.62], [8.305, 10.405, 22.573], [8.561, 6.813, 22.538], [7.246, 5.137, 22.687], [7.35, 3.39, 26.252], [9.685, 10.424, 21.14], [8.403, 3.362, 22.592], [0.46, 4.884, 21.003], [0.955, 1.641, 26.68], [7.117, 3.295, 20.766], [3.398, 5.14, 26.618], [10.017, 1.64, 25.152], [0.549, 1.587, 21.37], [6.206, 8.644, 26.68], [5.88, 3.389, 24.862], [4.455, 1.634, 23.01], [9.727, 1.621, 23.038], [10.16, 6.86, 21.211], [5.668, 1.637, 21.369], [3.356, 6.892, 24.664], [4.509, 8.809, 22.977], [5.882, 6.892, 24.866], [4.765, 1.64, 25.152], [0.957, 5.143, 26.678], [6.94, 10.58, 21.081], [8.605, 10.391, 24.669], [7.353, 10.391, 26.252], [10.016, 5.141, 25.153], [8.648, 8.64, 26.626], [5.726, 5.07, 21.295], [0.957, 8.638, 26.679], [3.325, 6.953, 22.557], [0.409, 8.794, 21.268], [9.744, 3.253, 21.1], [0.555, 1.496, 19.113], [8.386, 1.895, 18.58], [9.996, 8.601, 19.145], [8.604, 6.891, 24.67], [0.632, 6.89, 24.858], [6.205, 5.14, 26.677], [4.542, 3.404, 21.136], [4.444, 10.489, 21.021], [4.769, 5.14, 25.148], [6.204, 1.64, 26.679], [3.351, 3.386, 24.665], [3.396, 1.642, 26.628], [4.472, 5.078, 23.018], [8.602, 3.394, 24.668], [2.041, 5.339, 22.315], [5.884, 10.392, 24.86], [5.788, 1.936, 19.055], [1.706, 5.117, 19.017], [8.387, 6.882, 18.118], [8.373, 10.34, 16.167], [2.784, 5.003, 16.68], [4.125, 1.598, 16.347], [8.257, 5.574, 19.05], [7.342, 4.595, 18.284], [1.232, 5.244, 14.7], [2.392, 0.703, 14.308], [10.344, 5.966, 15.615], [7.164, 1.754, 22.831], [2.028, 5.877, 17.808], [9.105, 6.771, 14.517], [3.645, 5.744, 14.428], [0.558, 8.151, 14.903], [2.658, 1.641, 15.824], [9.701, 0.88, 16.444], [4.42, 7.35, 13.968], [8.718, 9.245, 14.725], [3.052, 7.031, 18.017], [7.168, 2.837, 19.012], [3.44, 8.742, 14.332], [9.732, 8.197, 14.247], [2.657, 4.792, 15.122], [4.614, 5.688, 19.461], [5.757, 7.48, 14.758], [1.355, 2.721, 16.729], [3.937, 7.048, 19.42], [1.956, 1.624, 22.844], [5.174, 6.958, 21.566], [1.886, 0.371, 16.945], [2.935, 3.37, 14.788], [9.535, 4.735, 16.111], [2.823, 7.274, 20.46], [7.568, 5.987, 20.355], [7.078, 0.666, 15.839], [8.176, 9.21, 17.495], [8.563, 8.366, 18.761], [7.503, 8.516, 19.778], [0.606, 1.381, 17.498], [9.645, 5.055, 19.24]]}, "run_times": ["melt and quench of 2 cells with the learned potential PET-MAD, 64 runs (186 atoms): 2,482 to 6,458 s each on 4 vCPUs (AMD EPYC, Intel Xeon).", "r²SCAN relaxation, 127 runs (186 atoms): 178 to 1,046 s each on 16 vCPUs (AMD EPYC, Intel Xeon).", "HSE06 single point, 4 runs (186 atoms): 775 to 1,343 s each on 16 vCPUs (AMD EPYC, Intel Xeon)."]}